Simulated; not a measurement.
{"formula": "C8H2CdCl2O4", "space_group": "P2_1/c", "property": "effective masses", "method": {"name": "r²SCAN+rVV10 without spin–orbit coupling or phonons, as the bare bands' conductivity masses, averaged over each edge's carriers at 300 K", "program": "The DFT code and BoltzTraP2 26.3.1"}, "notes": ["The layers lie in the bc plane.", "A carrier's mass is the harmonic mean over directions.", "The distance to the next band is the least at one k-point, among the states within 0.1 eV of the edge.", "A density-of-states mass gives the effective density of states at 300 K, and can lie under the conductivity mass where a band isn't parabolic.", "Values are capped at 50 mₑ. A heavier mass is only rough, and the interpolation's noise can make it far too light.", "Coordinates of k are in the reciprocal axes of the conventional cell.", "The remaining notes are on the crystal's structure and ground state.", "The gap in r²SCAN+rVV10 is typically 20 to 30% too narrow, by our tests."], "caution": "Some of these results are doubtful; see the notes after them.", "values": {"electron_mass_mₑ": 5.3, "electron_masses_by_direction_mₑ": {"along c": 2.1, "along b": 12, "normal to the bc plane": "over 50"}, "electron_mass_within_layers_mₑ": 3.5, "electron_density_of_states_mass_mₑ": 7.3, "effective_density_of_conduction_states_at_300_K_per_cm3": 5e+20, "conduction_bottom_at": "zone-boundary point k = (0.5, 0.5, 0)", "distance_to_the_next_conduction_band_eV": 0.0, "hole_mass_mₑ": 7.0, "hole_masses_by_direction_mₑ": {"along c": 3.5, "along b": 7.9, "normal to the bc plane": "over 50"}, "hole_mass_within_layers_mₑ": 4.8, "hole_density_of_states_mass_mₑ": 4.7, "effective_density_of_valence_states_at_300_K_per_cm3": 2.6e+20, "valence_top_at": "zone-boundary point k = (0.5, 0, 0)", "distance_to_the_next_valence_band_eV": 0.0}, "structure": {"cell": {"a": 16.416, "b": 6.953, "c": 7.534, "beta": 93.73}, "sites": [["Cd", "4e", 0.0592, 0.1176, 0.2043], ["H", "4e", 0.2204, 0.0383, 0.9387], ["H", "4e", 0.3127, 0.1023, 0.6397], ["C", "4e", 0.1025, 0.6994, 0.391], ["C", "4e", 0.1557, 0.1026, 0.5736], ["C", "4e", 0.185, 0.7441, 0.9697], ["C", "4e", 0.211, 0.5612, 0.0324], ["C", "4e", 0.2405, 0.6036, 0.4804], ["C", "4e", 0.293, 0.5365, 0.0885], ["C", "4e", 0.3214, 0.6301, 0.5395], ["C", "4e", 0.3488, 0.6861, 0.0878], ["O", "4e", 0.0625, 0.698, 0.7771], ["O", "4e", 0.0748, 0.5362, 0.4294], ["O", "4e", 0.0828, 0.1123, 0.5055], ["O", "4e", 0.1823, 0.2246, 0.6866], ["Cl", "4e", 0.3861, 0.0641, 0.0514], ["Cl", "4e", 0.449, 0.6454, 0.1564]], "relaxed_in": "r²SCAN+rVV10", "starting_structure": "a measured one from the Crystallography Open Database"}, "ground_state": {"method": "r²SCAN+rVV10", "program": "dft", "energy_above_hull_meV_per_atom": 270, "magnetic_order": "none"}, "notes_on_the_results": {"notes": ["Electrons, whose edge lies at the zone-boundary point k = (0.5, 0.5, 0): 2.08 mₑ along c, 12.1 along b and 1000 normal to the bc plane, with a harmonic mean of 5.31. Within the layers the mass runs from 2.08 mₑ along c to 12.1 along b, with a harmonic mean of 3.55. Their density-of-states mass, with all bands and valleys, is 7.33 mₑ. Two bands meet at the edge, to within 5 meV.", "Holes, whose edge lies at the zone-boundary point k = (0.5, 0, 0): 3.46 mₑ along c, 7.90 along b and 66 normal to the bc plane, with a harmonic mean of 6.96. Within the layers the mass runs from 3.46 mₑ along c to 7.90 along b, with a harmonic mean of 4.81. Their density-of-states mass, with all bands and valleys, is 4.73 mₑ. At the edge's own wavevector, the next band lies 0.18 eV lower. Among the states within 0.1 eV of the edge, that vertical distance falls to zero.", "The remaining notes are on the crystal's structure and ground state.", "Its volume ends 7% smaller than in the measured structure from which it began. The calculation leaves out thermal and zero-point expansion."], "on_the_method": {"known_error": "We have no test on bands as narrow as its electrons' and holes', whose masses depend strongly on the functional, and whose real carriers often hop as small polarons."}}, "run_times": {"this_property": ["r²SCAN+rVV10 single point with band energies, 6 runs (68 atoms, 12 k-points): from 11 s (bands at 1 k-point) to 1.9 min (bands at 320 k-points) on 16 vCPUs (AMD EPYC), summing to 6.2 min.", "BoltzTraP2, band interpolation and Boltzmann transport (68 atoms, 12 bands, 236 irreducible k-points): 5 s on 4 vCPUs (AMD EPYC).", "Together these used 1.7 vCPU-hours."]}}